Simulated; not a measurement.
{"material": "amorphous Al₆₁Si₃₀Hf₉ oxynitride with 49% N", "family": "amorphous high-κ oxides", "design": {"base": "Al", "second": "Si", "second_percent": 30, "third": "Hf", "third_percent": 9, "fourth": null, "fourth_percent": 0, "nitrogen": 49}, "nominal_atomic_percent": {"Al": 25.83, "Hf": 3.81, "N": 28.25, "O": 29.4, "Si": 12.7}, "method": "One cell of this glass, which learned potentials quenched from the melt and DFT then relaxed. One cell's values scatter about the glass's. Springs kept the hot anions from pairing. So fast a quench leaves more disorder than a real glass has, and the composition may really crystallise or unmix. VASP then calculated the cells in r²SCAN+rVV10 at one k-point, without spin. A cell counts as relaxed if no force is over 0.15 eV/Å. A learned potential proposes how the ions follow a strain or a field, and directions in which it slides are pinned. That can leave one cell's modulus a fifth too high. The moduli are Voigt's averages, an upper bound. Neighbours are counted within 1.32 times the cation's usual distance to its three nearest anions, and their means are over the cations. The mean bond length averages each kind of bond's median. The formation energy is from the elements' crystals and molecules, whose runs had their own cutoff and k-meshes, with no correction. The electrons' responses are plain r²SCAN's. The spectrum is of independent electrons on a finer mesh, with the empty bands raised by HSE06's shift. Tauc's line is fitted where α is 30,000 to 200,000 per cm, and no gap is given where it ends well below the cells' lowest transitions. The index is at 633 nm, from ε∞ in a finite field, with that spectrum's dispersion.", "check_against_measurements": {"summary": "Against measurements on dense films and bulk glasses of oxides and oxynitrides, this method's mean error, and its root-mean-square error in a change, were: density 1% low and 5% (45 cases); Young's modulus 18% low and 21% (29 cases); index 1% high and 3% (34 cases); dielectric constant κ 3% low and 37% (76 cases); Tauc gap 13% low and 23% (31 cases, and 1 with no value). Over amorphous materials of all sorts, they were 1% high and 2% for 50 bond lengths, and 1% high and 13% for 53 coordination numbers. No formation energy or thermal conductivity was compared.", "properties": {"density": {"bar": "met", "least_change_taken_as_resolved": "12%"}, "Young's modulus": {"bar": "missed, with an error in a change of 21% (23% among films), against a bar of 11% and 64% for predicting no change", "least_change_taken_as_resolved": "26%"}, "refractive index": {"bar": "missed, with an error in a change of 4.1% among films, against a bar of 3.5% and 19% for predicting no change", "least_change_taken_as_resolved": "7%"}, "dielectric constant κ": {"bar": "missed, with an error in a change of 37% (45% among films), against a bar of 15% and 90% for predicting no change", "least_change_taken_as_resolved": "57%"}, "Tauc gap": {"bar": "missed, with an error in a change of 23%, against a bar of 9% and 39% for predicting no change", "least_change_taken_as_resolved": "26%"}, "mean bond length": {"bar": "missed, with an error in a change of 2.7% among films, against a bar of 2% and 22% for predicting no change", "least_change_taken_as_resolved": "4%"}, "mean coordination number": {"bar": "missed, with an error in a change of 13% (15% among films), against a bar of 10% and 69% for predicting no change", "least_change_taken_as_resolved": "17%"}}}, "atoms_in_the_cell": {"Al": 26, "Hf": 4, "N": 28, "O": 29, "Si": 12}, "density_g_per_cm3": 3.948, "youngs_modulus_gpa": 196.938, "mean_coordination": 4.333, "mean_bond_length_angstrom": 1.852, "formation_energy_ev_per_atom": -2.226, "bulk_modulus_gpa": 147.711, "shear_modulus_gpa": 77.062, "failures": [], "structure_from_the_learned_potential": {"cubic_cell_side_angstrom": 10.316, "positions_angstrom": {"Al": [[3.713, 3.637, 8.369], [3.682, 5.371, 5.94], [5.138, 2.396, 5.788], [9.29, 8.722, 5.317], [7.612, 0.753, 6.494], [7.329, 8.169, 2.085], [2.761, 6.45, 1.066], [9.032, 2.253, 8.569], [1.878, 7.802, 6.203], [4.436, 0.854, 7.827], [6.428, 2.44, 8.917], [4.849, 7.777, 0.82], [4.937, 3.286, 2.966], [6.508, 9.029, 4.492], [0.19, 10.158, 7.596], [4.189, 2.041, 0.248], [2.759, 8.496, 3.084], [8.363, 3.184, 0.996], [8.134, 5.228, 7.535], [1.328, 0.085, 4.767], [5.564, 5.083, 0.346], [2.263, 2.08, 6.511], [2.561, 8.915, 9.202], [0.636, 4.388, 8.964], [7.721, 6.16, 4.591], [8.982, 0.55, 3.0]], "Hf": [[6.055, 7.579, 7.351], [0.255, 8.844, 0.697], [0.426, 5.131, 5.212], [8.41, 6.171, 0.145]], "N": [[1.337, 3.265, 5.353], [2.018, 7.437, 8.125], [6.104, 1.611, 7.167], [2.568, 9.023, 4.954], [5.243, 8.666, 5.834], [5.039, 3.549, 9.672], [2.397, 1.648, 0.568], [0.348, 5.477, 3.071], [5.28, 0.962, 9.534], [2.0, 8.011, 0.499], [10.305, 0.366, 1.661], [2.077, 6.132, 5.555], [1.128, 10.154, 9.17], [8.224, 2.307, 2.624], [2.374, 4.797, 8.536], [0.855, 2.989, 2.452], [9.823, 4.534, 0.401], [3.805, 1.122, 5.799], [10.004, 5.56, 7.592], [9.327, 7.068, 4.562], [6.552, 7.203, 3.553], [3.908, 7.165, 2.428], [2.969, 1.958, 8.262], [9.075, 7.51, 1.658], [6.01, 9.43, 1.261], [4.154, 6.306, 10.116], [0.097, 8.447, 6.796], [0.431, 2.578, 8.834]], "O": [[0.986, 8.186, 2.886], [9.739, 7.596, 9.392], [8.932, 0.699, 7.688], [3.549, 9.867, 2.307], [7.923, 3.519, 7.906], [8.229, 4.437, 4.558], [4.815, 5.592, 4.674], [4.262, 8.911, 9.853], [1.134, 0.72, 6.396], [5.247, 4.881, 2.224], [7.284, 6.169, 8.766], [3.562, 9.583, 7.553], [2.074, 4.902, 1.071], [7.266, 6.266, 6.309], [4.187, 3.752, 6.583], [7.919, 2.094, 9.953], [1.921, 1.175, 3.491], [6.494, 6.95, 0.846], [7.887, 9.454, 3.23], [5.615, 0.092, 3.83], [3.385, 3.382, 3.642], [6.044, 2.98, 4.326], [6.575, 8.949, 8.751], [4.965, 1.809, 1.901], [7.714, 9.357, 5.874], [7.26, 4.539, 0.7], [9.976, 10.106, 4.419], [4.369, 6.336, 7.426], [8.183, 1.771, 5.194]], "Si": [[5.042, 0.146, 2.347], [1.654, 1.503, 9.336], [0.658, 4.503, 1.723], [7.767, 2.905, 4.132], [10.086, 7.058, 3.025], [5.72, 9.733, 9.885], [3.193, 6.235, 8.663], [1.261, 1.439, 1.834], [5.107, 6.271, 3.265], [1.883, 2.864, 3.814], [0.221, 7.181, 8.013], [3.899, 9.7, 5.863]]}}, "structure_relaxed_by_dft": {"cubic_cell_side_angstrom": 10.314, "positions_angstrom": {"Al": [[3.706, 3.636, 8.372], [3.685, 5.367, 5.937], [5.136, 2.4, 5.786], [9.274, 8.726, 5.314], [7.6, 0.751, 6.499], [7.331, 8.172, 2.082], [2.771, 6.465, 1.068], [9.023, 2.246, 8.569], [1.879, 7.796, 6.198], [4.434, 0.863, 7.815], [6.421, 2.44, 8.911], [4.864, 7.777, 0.815], [4.944, 3.284, 2.961], [6.504, 9.023, 4.492], [0.184, 10.16, 7.596], [4.192, 2.048, 0.249], [2.757, 8.504, 3.071], [8.364, 3.18, 0.995], [8.125, 5.234, 7.534], [1.32, 0.082, 4.769], [5.567, 5.086, 0.341], [2.268, 2.073, 6.505], [2.572, 8.922, 9.185], [0.628, 4.386, 8.969], [7.718, 6.153, 4.597], [8.98, 0.547, 2.997]], "Hf": [[6.051, 7.578, 7.35], [0.267, 8.843, 0.69], [0.426, 5.124, 5.228], [8.404, 6.173, 0.149]], "N": [[1.343, 3.266, 5.358], [2.017, 7.438, 8.114], [6.1, 1.615, 7.168], [2.565, 9.018, 4.946], [5.236, 8.656, 5.831], [5.038, 3.554, 9.668], [2.403, 1.642, 0.568], [0.31, 5.461, 3.081], [5.27, 0.967, 9.529], [2.011, 8.013, 0.482], [10.301, 0.373, 1.648], [2.074, 6.127, 5.553], [1.127, 10.151, 9.171], [8.224, 2.299, 2.623], [2.367, 4.799, 8.546], [0.874, 2.992, 2.447], [9.83, 4.534, 0.396], [3.811, 1.117, 5.806], [10.0, 5.566, 7.586], [9.323, 7.069, 4.569], [6.552, 7.198, 3.549], [3.915, 7.175, 2.43], [2.962, 1.958, 8.259], [9.072, 7.506, 1.66], [6.012, 9.43, 1.258], [4.163, 6.308, 10.11], [0.094, 8.447, 6.792], [0.427, 2.575, 8.83]], "O": [[0.992, 8.162, 2.867], [9.747, 7.585, 9.397], [8.924, 0.696, 7.689], [3.551, 9.875, 2.304], [7.93, 3.529, 7.914], [8.211, 4.428, 4.565], [4.818, 5.581, 4.67], [4.268, 8.902, 9.848], [1.135, 0.717, 6.396], [5.243, 4.881, 2.22], [7.271, 6.175, 8.766], [3.564, 9.587, 7.558], [2.086, 4.922, 1.103], [7.256, 6.266, 6.31], [4.187, 3.752, 6.588], [7.909, 2.092, 9.951], [1.91, 1.171, 3.501], [6.503, 6.952, 0.847], [7.881, 9.448, 3.236], [5.612, 0.092, 3.834], [3.398, 3.359, 3.649], [6.042, 2.97, 4.322], [6.584, 8.95, 8.747], [4.973, 1.811, 1.897], [7.702, 9.35, 5.884], [7.263, 4.538, 0.707], [9.97, 10.099, 4.415], [4.368, 6.333, 7.419], [8.182, 1.761, 5.196]], "Si": [[5.048, 0.148, 2.345], [1.649, 1.505, 9.336], [0.658, 4.509, 1.729], [7.763, 2.892, 4.129], [10.074, 7.051, 3.029], [5.716, 9.741, 9.876], [3.192, 6.236, 8.662], [1.265, 1.438, 1.836], [5.105, 6.268, 3.261], [1.884, 2.864, 3.815], [0.224, 7.184, 8.009], [3.898, 9.695, 5.854]]}}, "run_times": ["melt and quench on the learned potential PET-MAD-S 1.6 (with VASP's single points, to correct its pressure), 6 runs (97 to 99 atoms): 5,955 to 6,161 s each on 4 vCPUs (AMD EPYC).", "r²SCAN+rVV10 relaxation in VASP, 6 runs (97 to 99 atoms): 263 to 460 s each on 16 vCPUs (AMD EPYC, Intel Xeon).", "r²SCAN response to a field in VASP, 4 runs (97 to 99 atoms): 844 to 2,278 s each on 16 vCPUs (AMD EPYC).", "r²SCAN+rVV10 force constants in VASP, 4 runs (97 to 99 atoms): 373 to 761 s each on 16 vCPUs (AMD EPYC).", "r²SCAN+rVV10 elastic constants in VASP, 6 runs (97 to 99 atoms): 582 to 1,842 s each on 16 vCPUs (AMD EPYC).", "HSE06 levels in VASP, 4 runs (97 to 99 atoms): 82 to 234 s each on 16 vCPUs (AMD EPYC, Intel Xeon).", "r²SCAN optical spectrum in VASP, 4 runs (97 to 99 atoms): 446 to 753 s each on 16 vCPUs (AMD EPYC)."]}